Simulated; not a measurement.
{"formula": "Hf2TiRh4As4", "space_group": "Pm", "property": "orbital make-up of the electronic states", "method": {"name": "r²SCAN, with Löwdin's projections of the states", "program": "our DFT code", "known_error": "In our tests on 61 crystals, our DFT code and VASP agreed within 0.05 eV on a centre and 1 point on a share nine times in ten, but another choice of orbitals often changes a share by 10 to 60% of itself, and typically moves a centre by 0.1 eV, or by 0.3 for an early metal's d and 0.7 for a metal's p."}, "notes": ["Our DFT code projects the states on free atoms' orbitals, made orthogonal by Löwdin's method, and our own script averages over energy, so counts and shares are approximate.", "A shell's centre is the mean energy of the middle 80% of its filled states, over all its element's atoms, and its marks are the means around their 10% and 90% points. Its count includes its share of the bonds, so a formally empty shell has one too.", "Energies are from the Fermi level, and states are counted down to −12 eV, or −17 for Hf 5d, Ti 3d, As 4s and As 4p. A shell may have gaps between its marks, so its centre is a mean and needn't be a level. Weight in a distant band can pull a mark far out, and the centre too.", "Densities of states are of both spins, and are converged to about 5%, except beside narrow peaks and in dips. Those at the Fermi level are averaged over about 0.1 eV, so beside a steep edge they take in its tail.", "The rest of the states lies in shells that aren't named, such as most elements' outer s, or in no orbital, as between the atoms. Most metals' empty p shells aren't projected on, so their neighbours' counts and shares take in part of that weight.", "These states are calculated without spin–orbit coupling, which would split Hf 5d."], "structure": {"cell": {"a": 6.313, "b": 3.919, "c": 7.469, "beta": 90.37}, "sites": [["Hf", "1a", 0, 0, 0], ["Hf", "1b", 0.0696, 0.5, 0.6256], ["Ti", "1a", 0.511, 0, 0.1437], ["Rh", "1a", 0.3766, 0, 0.7595], ["Rh", "1a", 0.9077, 0, 0.3729], ["Rh", "1b", 0.1925, 0.5, 0.255], ["Rh", "1b", 0.7132, 0.5, 0.8869], ["As", "1a", 0.308, 0, 0.4371], ["As", "1a", 0.7571, 0, 0.6781], ["As", "1b", 0.3175, 0.5, 0.9471], ["As", "1b", 0.7747, 0.5, 0.2201]], "relaxed_in": "r²SCAN", "starting_structure": "a calculated one from the Open Quantum Materials Database"}, "values": {"filled_shells": {"Hf 5d": {"electrons_per_atom": 3.0, "centre_eV": -3.06, "lower_mark_eV": null, "upper_mark_eV": -0.6}, "Ti 3d": {"electrons_per_atom": 2.9, "centre_eV": -1.99, "lower_mark_eV": -5.9, "upper_mark_eV": -0.2}, "Rh 4d": {"electrons_per_atom": 8.3, "centre_eV": -3.05, "lower_mark_eV": -5.4, "upper_mark_eV": -1.1}, "As 4s": {"electrons_per_atom": 1.5, "centre_eV": -12.17, "lower_mark_eV": -13.0, "upper_mark_eV": -7.5}, "As 4p": {"electrons_per_atom": 3.6, "centre_eV": -4.42, "lower_mark_eV": -6.4, "upper_mark_eV": -1.2}}, "states_at_the_fermi_level_per_eV_per_atom": 0.7, "mean_states_per_eV_per_atom_in_ranges_from_the_fermi_level": {"−1.5 to 0 eV": 0.61, "−0.3 to 0 eV": 0.58, "0 to 0.3 eV": 0.64, "0 to 1.5 eV": 0.51}, "shares_at_the_fermi_level_percent": {"Rh 4d": 42, "As 4p": 18, "Ti 3d": 18, "Hf 5d": 16, "As 4s": 1, "the rest": 5}, "states_at_the_fermi_level_per_eV_per_atom_of_its_element": {"Hf 5d": 0.62, "Ti 3d": 1.35, "Rh 4d": 0.81, "As 4s": 0.026, "As 4p": 0.35}}, "ground_state": {"method": "r²SCAN", "program": "our DFT code", "energy_above_hull_meV_per_atom": 87, "magnetic_order": "none"}, "notes_on_the_results": {"notes": ["Part of Hf 5d lies far down, among the s bands, which pull its lower mark down to −8.0 eV, so that isn't given as a value.", "Within 1.5 eV of the Fermi level the density of states, per eV and atom and averaged over about 0.1 eV, is highest (1.04) at the lower end of that range. Within 1.5 eV of the Fermi level it is lowest (0.32) at +0.55 eV."]}, "run_times": {"this_property": ["Our DFT code, r²SCAN single point with density of states (11 atoms, 270 k-points, 1,683-point k-mesh for the density of states): 94 s on 16 vCPUs (AMD EPYC)."]}}